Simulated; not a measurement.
{"formula": "Nb3CrB7", "space_group": "Cmcm", "property": "plasma frequency and Fermi velocity", "method": {"name": "r²SCAN", "program": "The DFT code and BoltzTraP2 26.3.1", "known_error": "In our tests on 28 metals, its plasma frequencies missed the measured ones by 13% in the median and were mostly too high, most of all in the magnets Fe and FeSn, at 1.7 and 2.6 times the measured."}, "notes": ["BoltzTraP2 interpolated the bands from 1194 irreducible k-points. The sums over the Fermi surface are at 300 K, without spin–orbit coupling. The plasma frequency is Drude's, unscreened. All electrons are taken to have one mean free path λ, which isn't calculated. Correlations that make electrons heavier are left out.", "These are the figures of the magnetic order that is given, and can change much with that order.", "The remaining notes are on the crystal's structure and ground state.", "r²SCAN puts the magnetic metals Cr, Fe and Co too low in energy beside many of their compounds, so one that has been made can seem unstable, most of all where that element is among its competing phases.", "r²SCAN can give a metal moments that are too large, or that the real one lacks, and can choose the wrong order."], "structure": {"cell": {"a": 3.175, "b": 14.369, "c": 8.883}, "sites": [["Nb", "4c", 0, 0.2481, 0.25], ["Nb", "8f", 0, 0.1071, 0.5528], ["Cr", "4c", 0, 0.0474, 0.25], ["B", "4c", 0, 0.4345, 0.25], ["B", "8f", 0, 0.2724, 0.5331], ["B", "8f", 0, 0.3668, 0.6512], ["B", "8f", 0, 0.4852, 0.593]], "relaxed_in": "r²SCAN", "starting_structure": "a calculated one from the Alexandria database"}, "values": {"plasma_frequency_eV": 3.56, "rms_fermi_velocity_1e5_m_per_s": 4.03, "resistivity_times_mean_free_path_1e-16_ohm_m2": 17.1, "lowest_plasma_frequency_eV": 3.39, "highest_plasma_frequency_eV": 3.75, "resistivity_times_mean_free_path_along_best_axis_1e-16_ohm_m2": 15.3, "resistivity_times_mean_free_path_along_worst_axis_1e-16_ohm_m2": 19.1, "spin_polarisation_of_current_percent": -1}, "ground_state": {"method": "r²SCAN", "program": "dft", "energy_above_hull_meV_per_atom": 1, "magnetic_order": "ferromagnetic"}, "notes_on_the_results": {"notes": ["The plasma frequency is 3.75 eV along a, 3.55 along c and 3.39 along b, with a root mean square of 3.56.", "The resistivity times λ is 15.3 × 10⁻¹⁶ Ω m² along a, 17.2 along c and 19.1 along b, with a harmonic mean of 17.1.", "The mean plasma frequency is 2.51 eV for the majority spin and 2.53 eV for the minority spin, which add in squares. In these sums the two spins have 0.15 and 0.13 states per eV and atom, with root-mean-square velocities of 3.86 and 4.22 × 10⁵ m/s. With one relaxation time, the current's spin polarisation is 1%, in favour of the minority spin."]}, "run_times": {"this_property": ["r²SCAN single point with band energies, 8 runs (22 atoms, 648 k-points, spin-polarised): from 32 s (bands at 88 k-points) to 62 s (bands at 597 k-points) on 16 vCPUs (AMD EPYC), summing to 6.6 min.", "BoltzTraP2, band interpolation and Boltzmann transport, 4 runs (22 atoms, 17 bands): from 7 s (88 irreducible k-points) to 16 s (1,194 irreducible k-points) on 4 vCPUs (AMD EPYC), summing to 40 s.", "Together these used 1.8 vCPU-hours."]}}